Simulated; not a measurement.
{"formula": "MoNiB2", "space_group": "P2_1/m", "property": "Bader charges", "method": {"name": "r²SCAN, with Bader's analysis of the density", "program": "our DFT code", "known_error": "In our tests on over 100 crystals, our DFT code's and VASP's mean charges of an element differed by 0.01 e in the median, and by about 0.3 e at most, in perchlorates, where our DFT code's match a calculation with all the electrons."}, "notes": ["Sites are numbered by element in the order of the structure's list, and are given only where an element's atoms differ by 0.05 e or more.", "A Bader charge is not an oxidation state: in a salt it's usually smaller, and in an alloy it also counts how the atoms share the space.", "Our own script averages the atoms' charges, and gives any maximum of the density on a bond between two like atoms of a non-metal or metalloid to those atoms.", "Electrons between the atoms, as in an electride, count as an atom's unless the density has a maximum there."], "values": {"mean_charges_e": {"Mo": 1.0, "Ni": -0.13, "B": -0.43}, "charges_of_unlike_sites_e": {"B1": -0.5, "B2": -0.37}, "mean_basin_volumes_Å3": {"Mo": 12.3, "Ni": 9.7, "B": 7.3}}, "structure": {"cell": {"a": 3.688, "b": 3.034, "c": 6.608, "beta": 97.06}, "sites": [["Mo", "2e", 0.0402, 0.25, 0.1819], ["Ni", "2e", 0.4145, 0.25, 0.6354], ["B", "2e", 0.4889, 0.25, 0.9365], ["B", "2e", 0.8894, 0.25, 0.5264]], "relaxed_in": "r²SCAN", "starting_structure": "a calculated one from the Alexandria database"}, "ground_state": {"method": "r²SCAN", "program": "our DFT code", "energy_above_hull_meV_per_atom": 52, "magnetic_order": "none"}, "notes_on_the_results": {"notes": ["The remaining notes are on the crystal's structure and ground state.", "Another structure of this formula, one from Alexandria in space group Pnma, lies 31 meV per atom below the crystal."]}, "run_times": {"this_property": ["Our DFT code, r²SCAN single point with Bader charges (8 atoms, 1,188 k-points): 14 s on 16 vCPUs (Intel Xeon)."]}}